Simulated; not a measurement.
{"formula": "K2CrO4", "space_group": "Pnma", "property": "relaxed structure and ground state", "method": {"name": "HSEsol", "program": "dft", "in_general": "The crystal is relaxed with density functional theory in a plane-wave PAW code, using HSEsol, a hybrid of PBEsol with a quarter of exact exchange at short range, with spin. DFT starts from a learned potential's guess (PET-MAD or PET-OMat) where that lies near the starting structure, and from the starting structure too where the guess goes far. A few collinear magnetic orders are tried wherever a moment survives, and the relaxation keeps the starting symmetry unless such an order lowers it. All this is at 0 K, for perfectly ordered crystals, without zero-point energy, spin–orbit coupling, a Hubbard U or long-range dispersion forces. Here r²SCAN relaxes each crystal first and searches its magnetic orders. HSEsol then relaxes it again on a coarser k-mesh, and its energy is corrected to the usual mesh by the change that r²SCAN shows between the two. In HSE06, where we tested it, that leaves an error of about 2 meV per atom in an insulator, and up to 20 in a metal. Where both functionals give a crystal no moments and a gap of over 0.15 eV, and r²SCAN shows that the coarser mesh displaces its structure, that is corrected in the same way.", "caveats": ["HSEsol keeps HSE06's screening length, which HSE06's authors chose partly by its agreement with 13 solids' measured band gaps, and this crystal may have been among them."]}, "structure": {"cell": {"a": 7.573, "b": 5.83, "c": 10.304}, "sites": [["K", "4c", 0.0094, 0.25, 0.1994], ["K", "4c", 0.3353, 0.25, 0.9192], ["Cr", "4c", 0.2732, 0.25, 0.5788], ["O", "4c", 0.1985, 0.25, 0.4308], ["O", "4c", 0.4861, 0.25, 0.5784], ["O", "8d", 0.2006, 0.0232, 0.6522]], "relaxed_in": "HSEsol", "starting_structure": "a measured one from the Crystallography Open Database", "before_relaxation": {"space_group": "Pnma", "cell": {"a": 7.663, "b": 5.922, "c": 10.388}, "sites": [["K", "4c", 0.0111, 0.25, 0.1998], ["K", "4c", 0.3346, 0.25, 0.9145], ["Cr", "4c", 0.271, 0.25, 0.5794], ["O", "4c", 0.1976, 0.25, 0.43], ["O", "4c", 0.4845, 0.25, 0.58], ["O", "8d", 0.1978, 0.0233, 0.6529]]}}, "values": {"volume_Å3_per_atom": 16.25, "density_g_per_cm3": 2.84, "formation_energy_eV_per_atom": -1.905, "band_gap_eV": 4.68, "least_direct_gap_eV": 4.68, "magnetic_order": "none"}, "measured": ["Measured at an unlisted temperature: a = 7.663 Å, b = 5.922 Å and c = 10.388 Å (McGinnety, Acta Crystallographica B, 1972; COD 9007570). The relaxed volume is 3.5% smaller. In the measured cell, the relaxed fractional coordinates put every atom within 0.05 Å of its measured place."], "notes_on_the_results": {"notes": ["Relaxed K₂CrO₄: space group Pnma, 28 atoms in the primitive cell, 16.25 Å³ per atom, 2.84 g/cm³", "Neighbours: K1 has 9 O at 2.71 to 3.17 Å. K2 has 10 O at 2.64 to 3.22 Å [1 more O at 3.69 Å]. Cr has 4 O (1 at 1.61, 2 at 1.62 and 1 at 1.63 Å) [CrO₄ tetrahedron]. O1 has 1 Cr at 1.63 Å and 5 K at 2.71 to 3.16 Å. O2 has 1 Cr at 1.61 Å and 4 K (1 at 2.64, 1 at 2.87 and 2 at 3.17 Å). O3 has 1 Cr at 1.62 Å and 5 K at 2.72 to 3.22 Å. The shortest K–Cr distance is 3.32 Å and K–K 3.80 Å.", "Formation energy: −1.905 eV per atom, from bcc K (space group Im-3m), antiferromagnetic bcc Cr (space group Im-3m) and O₂ molecules.", "Magnetism: no moments. No lower state with moments came from a search in r²SCAN, or from a start with high spins in HSEsol.", "r²SCAN had relaxed the crystal to 16.52 Å³ per atom.", "Band gap (HSEsol): 4.68 eV, direct, at Γ. On this structure r²SCAN's gap is 3.52 eV, and direct."]}, "run_times": {"this_calculation": ["The learned potential PET-OMat, first guess at the structure, which DFT may not use (28 atoms): 11 s on 4 vCPUs (AMD EPYC).", "r²SCAN single point, 3 runs (28 atoms): from 15 s (90 k-points) to 53 s (24 k-points, spin-polarised) on 4 vCPUs, summing to 85 s.", "r²SCAN single point (28 atoms, 90 k-points): 21 s on 16 vCPUs (AMD EPYC).", "r²SCAN relaxation (28 atoms, 24 k-points, 7 steps): 54 s on 16 vCPUs (AMD EPYC).", "HSEsol single point, 3 runs (28 atoms, 8 k-points): from 2.8 min to 4.6 min (spin-polarised) on 16 vCPUs, summing to 11 min.", "PBEsol+U single point (28 atoms, 8 k-points, spin-polarised): 16 s on 4 vCPUs (Intel Xeon).", "HSEsol relaxation (28 atoms, 8 k-points, 5 steps): 3.3 min on 16 vCPUs (Intel Xeon).", "r²SCAN single point with band energies, 2 runs (28 atoms, 24 k-points): 16 s (bands at 15 k-points) and 29 s (bands at 57 k-points) on 16 vCPUs (AMD EPYC).", "HSEsol single point with band energies (28 atoms, 18 k-points, bands at 1 k-point): 2.9 min on 16 vCPUs (AMD EPYC).", "Together these used 5.2 vCPU-hours."]}}